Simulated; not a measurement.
{"formula": "CaAlH5", "space_group": "P2_1/c", "property": "relaxed structure and formation energy", "method": {"name": "r²SCAN", "program": "dft", "known_error": "On compounds other than oxides and halides in our tests, it missed measured formation enthalpies by 0.06 eV per atom and volumes by 1.6% on average. Its competing phases and elements may have used any of our builds. Put on one zero, their energies agreed within 0.13 meV per atom in nine of ten, but about one magnetic run in fifty ended in another state."}, "notes": ["The hull is built from a list of measured and predicted phases of these elements, in the same method. Most of those were relaxed by a learned potential and then loosely by DFT, which in a few left the potential's cell as it was.", "The formation energy leaves out zero-point energy, which matters with so much hydrogen.", "A label such as Ca1 counts that element's sites, in the structure's order.", "The formation energy is relative to fcc Ca, fcc Al and H₂ molecules.", "The gap in r²SCAN is typically 20 to 30% too narrow, by our tests."], "structure": {"cell": {"a": 8.309, "b": 6.901, "c": 12.346, "beta": 128.4}, "sites": [["Ca", "4e", 0.1595, 0.2296, 0.3497], ["Ca", "4e", 0.2815, 0.7693, 0.0433], ["Al", "4e", 0.2863, 0.2196, 0.6579], ["Al", "4e", 0.3059, 0.6921, 0.3106], ["H", "4e", 0.0612, 0.2137, 0.6308], ["H", "4e", 0.111, 0.7115, 0.1395], ["H", "4e", 0.1503, 0.5639, 0.3359], ["H", "4e", 0.1957, 0.6135, 0.8373], ["H", "4e", 0.2356, 0.057, 0.5381], ["H", "4e", 0.2281, 0.0979, 0.0461], ["H", "4e", 0.3842, 0.0296, 0.7875], ["H", "4e", 0.389, 0.1444, 0.3027], ["H", "4e", 0.4531, 0.6965, 0.7759], ["H", "4e", 0.4961, 0.6951, 0.4826]], "relaxed_in": "r²SCAN", "before_relaxation": {"source": "a measured one from the Crystallography Open Database", "space_group": "P2_1/c", "cell": {"a": 8.38, "b": 6.929, "c": 12.477, "beta": 128.3}, "sites": [["Ca", "4e", 0.1533, 0.2062, 0.3521], ["Ca", "4e", 0.2624, 0.7468, 0.0402], ["Al", "4e", 0.2667, 0.197, 0.6595], ["Al", "4e", 0.325, 0.6972, 0.3355], ["H", "4e", 0.0679, 0.2138, 0.6368], ["H", "4e", 0.1062, 0.7277, 0.1414], ["H", "4e", 0.1445, 0.556, 0.3346], ["H", "4e", 0.2084, 0.6071, 0.8489], ["H", "4e", 0.2292, 0.0521, 0.5364], ["H", "4e", 0.2388, 0.1043, 0.0518], ["H", "4e", 0.3791, 0.0149, 0.7811], ["H", "4e", 0.4011, 0.1581, 0.3082], ["H", "4e", 0.4491, 0.6816, 0.7779], ["H", "4e", 0.4922, 0.6856, 0.4832]]}}, "values": {"formation_energy_eV_per_atom": -0.374, "energy_above_hull_meV_per_atom": 0, "cohesive_energy_eV_per_atom": 2.85, "band_gap_eV": 2.99, "gap_is_direct": false, "least_direct_gap_eV": 3.36, "density_g_per_cm3": 1.73, "volume_Å3_per_atom": 9.91, "magnetic_order": "none", "dimensions_of_bonding": 3, "is_polar": false, "nearest_neighbours_Å": {"Al–H": 1.68, "Ca–H": 2.28}, "neighbours": {"Ca1 and Ca2": "10 H at 2.28 to 2.61 Å", "Al1 and Al2": "6 H at 1.68 to 1.82 Å [AlH₆ octahedron, angles 77 to 104°]", "H1, H2, H5, H6, H8 and H10": "1 Al at 1.68 to 1.71 Å and 2 Ca at 2.28 to 2.43 Å", "H3 and H4": "1 Al at 1.75 to 1.77 Å and 3 Ca at 2.31 to 2.60 Å", "H7": "2 Al at 1.75 and 1.82 Å (140° apart) and 1 Ca at 2.61 Å", "H9": "2 Al at 1.71 and 1.78 Å (134° apart) and 1 Ca at 2.29 Å"}, "shortest_distances_of_other_pairs_Å": {"Ca–Al": 3.01, "Al–Al": 3.22, "Ca–Ca": 3.86}, "lowest_mixture_of_other_formulas": [{"formula": "AlH3", "space_group": "R-3c", "share_of_atoms": 0.571, "formation_energy_eV_per_atom": -0.068, "structure_is_from": "the Materials Project"}, {"formula": "CaH2", "space_group": "Pnma", "share_of_atoms": 0.429, "formation_energy_eV_per_atom": -0.673, "structure_is_from": "the Materials Project"}], "energy_above_that_mixture_meV_per_atom": -46}, "measured": ["Measured at an unlisted temperature: a = 8.380 Å, b = 6.929 Å, c = 12.477 Å and β = 128.30° (Weidenthaler et al., Inorganic Chemistry 45, 3849, 2006; COD 4343942). The relaxed volume is 2.4% smaller. In the measured cell, the relaxed fractional coordinates put every atom within 0.25 Å of its measured place.", "Measured: volume 10.15 Å³/atom (diffraction)."], "notes_on_the_results": {"notes": ["DFT reaches this structure both by itself and after a learned potential has taken the relaxation's first steps. No distortion of lower symmetry was looked for, except any that an order of spins or orbitals brings, so the crystal may be unstable against one.", "Through its 10 H, Ca1 shares faces with 1 Ca and 1 Al, edges with 5 Ca and 2 Al, and corners with 1 Ca and 3 Al. Through its 10 H, Ca2 shares faces with 1 Ca and 2 Al, edges with 3 Ca and 1 Al, and corners with 1 Ca and 4 Al. Through its 6 H, Al1 shares a face with 1 Ca, edges with 2 Ca, and corners with 3 Ca and 2 Al (Al–H–Al 134 to 140°). Through its 6 H, Al2 shares faces with 2 Ca, an edge with 1 Ca, and corners with 4 Ca and 2 Al (Al–H–Al 134 to 140°).", "Another structure of this formula, one from the Materials Project in space group P2_12_12_1, lies 7 meV per atom above the crystal.", "The relaxed crystal is itself among the listed phases, one from the Materials Project, and the Materials Project or the COD lists a sample in its space group.", "No moments survive from a start with parallel spins.", "The band gap is indirect, from the zone-boundary point k = (0.5, 0, 0) to Γ. The least direct gap lies at a point near k = (0.07, 0, 0.06). Here k is in the reciprocal axes of the conventional cell."]}, "run_times": {"relaxation_and_ground_state": ["The learned potential PET-MAD, first guess at the structure, which DFT may not use (56 atoms): 21 s on 4 vCPUs (AMD EPYC).", "r²SCAN single point, 3 runs (56 atoms): from 10 s (24 k-points, spin-polarised) to 14 s (72 k-points) on 16 vCPUs (AMD EPYC), summing to 35 s.", "r²SCAN relaxation, 2 runs (56 atoms): 9 s (12 k-points, 5 steps) and 14 s (24 k-points, 6 steps) on 16 vCPUs (AMD EPYC).", "r²SCAN single point with band energies, 2 runs (56 atoms, 24 k-points): 13 s (bands at 31 k-points) and 21 s (bands at 69 k-points) on 16 vCPUs (AMD EPYC).", "Together these used 26 vCPU-minutes."]}}